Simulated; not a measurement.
{"formula": "KTl2Ni2F7", "space_group": "I4/mmm", "property": "relaxed structure and formation energy", "method": {"name": "r²SCAN+U (U = 2.4 eV on Ni)", "program": "our DFT code", "known_error": "On oxides and halides with a U in our tests, it missed measured formation enthalpies by 0.03 eV per atom and volumes by 1% on average. Its competing phases and elements may have used any of our builds. Put on one zero, their energies agreed within 0.13 meV per atom in nine of ten, but about one magnetic run in fifty ended in another state."}, "notes": ["A learned potential took the relaxation's first steps, and DFT finished it. No distortion of lower symmetry was looked for, except any that an order of spins or orbitals brings, so the crystal may be unstable against one.", "The values with spin–orbit coupling rest on a further run, with no atom moved and the spins started along c. All the others leave it out. In our tests on six compounds, our DFT code and VASP differed by 0.01 eV per atom on average in the coupling's effect on the formation energy.", "The hull is built from a list of measured and predicted phases of these elements, in the same method. Most of those were relaxed by a learned potential and then loosely by DFT, which in a few left the potential's cell as it was.", "The energies of the metals with a U, and of O₂, F₂ and Cl₂, each have a shift that is fitted to measured formation enthalpies.", "In our tests on fluorides of Cr and Co, the method favoured the metal's higher valence by about 0.2 eV per metal atom, which bears on the energy above the hull.", "A label such as F1 counts that element's sites, in the structure's order.", "The formation energy is relative to bcc K, hcp Tl, Ni's fitted energy and F₂'s fitted energy.", "Our list of phases has no other structure of this formula, so none was compared.", "Its gap is called direct or indirect in the zone of the magnetic cell, which is twice as large as the crystal's primitive cell and folds its bands.", "In our tests on five chlorides and bromides, the gap in r²SCAN with a U was up to 1.5 eV too narrow. We have tested no fluoride, whose gap may be several eV too narrow.", "With spin–orbit coupling a gap in r²SCAN+U is usually too narrow, so it needn't be nearer the real one than the gap without.", "r²SCAN+U can choose the wrong magnetic order, or give one to a crystal that really has none."], "values": {"formation_energy_eV_per_atom": -2.344, "energy_above_hull_meV_per_atom": 0, "band_gap_eV": 4.14, "gap_is_direct": true, "least_direct_gap_eV": 4.14, "density_g_per_cm3": 6.46, "volume_Å3_per_atom": 14.96, "magnetic_order": "antiferromagnetic", "kind_of_order_is_decided_in_this_method": true, "net_moment_μB_per_formula_unit": 0.0, "formation_energy_with_spin_orbit_eV_per_atom": -2.311, "band_gap_with_spin_orbit_eV": 3.95, "dimensions_of_bonding": 3, "is_polar": false, "nearest_neighbours_Å": {"Ni–F": 1.98, "K–F": 2.83, "Tl–F": 2.85}, "neighbours": {"K": "12 F (8 at 2.83 and 4 at 2.85 Å) [KF₁₂ cuboctahedron]", "Tl": "9 F (4 at 2.85, 4 at 2.91 and 1 at 2.98 Å)", "Ni": "6 F (1 at 1.98 and 5 at 2.01 Å) [NiF₆ octahedron]", "F1": "2 Ni at 2.01 Å (180° apart) and 4 K at 2.85 Å", "F2": "1 Ni at 1.98 Å and 5 Tl (4 at 2.85 and 1 at 2.98 Å)", "F3": "2 Ni at 2.01 Å (179° apart), 2 K at 2.83 Å and 2 Tl at 2.91 Å"}, "shortest_distances_of_other_pairs_Å": {"K–Ni": 3.48, "Tl–Ni": 3.53}, "lowest_mixture_of_other_formulas": [{"formula": "Tl2NiF4", "space_group": "I4/mmm", "share_of_atoms": 0.583, "formation_energy_eV_per_atom": -2.107, "structure_is_from": "the Materials Project"}, {"formula": "KNiF3", "space_group": "Pm-3m", "share_of_atoms": 0.417, "formation_energy_eV_per_atom": -2.675, "structure_is_from": "the Materials Project"}], "energy_above_that_mixture_meV_per_atom": 0}, "structure": {"cell": {"a": 4.029, "c": 22.111}, "sites": [["K", "2a", 0, 0, 0], ["Tl", "4e", 0, 0, 0.1849], ["Ni", "4e", 0, 0, 0.4093], ["F", "2b", 0, 0, 0.5], ["F", "4e", 0, 0, 0.3196], ["F", "8g", 0, 0.5, 0.0897]], "relaxed_in": "r²SCAN+U (U = 2.4 eV on Ni)", "before_relaxation": {"source": "a calculated one from the Alexandria database", "space_group": "I4/mmm", "cell": {"a": 4.094, "c": 22.418}, "sites": [["K", "2a", 0, 0, 0], ["Tl", "4e", 0, 0, 0.1847], ["Ni", "4e", 0, 0, 0.409], ["F", "2b", 0, 0, 0.5], ["F", "4e", 0, 0, 0.3193], ["F", "8g", 0, 0.5, 0.0899]]}}, "notes_on_the_results": {"notes": ["Through its 9 F, Tl shares faces with 4 Tl and 4 Ni, edges with 4 Tl, and corners with 4 Tl and 1 Ni. Through its 6 F, Ni shares faces with 4 Tl, and corners with 1 Tl and 5 Ni (Ni–F–Ni 179 to 180°). That count leaves out K.", "Occupations of the d shells' natural orbitals, out of 1 for each spin, with U = 2.4 eV on Ni: Ni, majority 1.00 × 3, 0.99 × 2 and minority 1.00 × 3, 0.11, 0.10."]}, "run_times": {"relaxation_and_ground_state": ["The learned potential PET-OMat, first guess at the structure, which DFT may not use (12 atoms): 7 s on 4 vCPUs (AMD EPYC).", "Our DFT code, r²SCAN+U single point, 10 runs: from 10 s (12 atoms, 49 k-points, light settings) to 27 s (24 atoms, 32 k-points, spin-polarised, light settings) on 4 vCPUs (Intel Xeon), summing to 2.8 min.", "Our DFT code, r²SCAN+U single point, 2 runs (24 atoms, 36 k-points, spin-polarised, light settings): 11 to 18 s each on 16 vCPUs (Intel Xeon).", "Our DFT code, r²SCAN+U relaxation (12 atoms, 49 k-points, spin-polarised, 6 steps): 15 s on 4 vCPUs (Intel Xeon).", "Our DFT code, r²SCAN+U relaxation, 2 runs (spin-polarised): 11 s (12 atoms, 243 k-points, 2 steps) and 19 s (24 atoms, 100 k-points, 5 steps) on 16 vCPUs.", "Our DFT code, r²SCAN+U single point with band energies, 7 runs (24 atoms, spin-polarised): from 10 s (24 k-points, bands at 13 k-points) to 74 s (100 k-points, bands at 38 k-points) on 16 vCPUs, summing to 4.7 min.", "Our DFT code, r²SCAN+U+SOC single point with band energies, 2 runs (24 atoms, 24 k-points): 44 s (bands at 13 k-points) and 55 s (with a search for the band edges over many further k-points) on 16 vCPUs (Intel Xeon).", "Together these used 2.2 vCPU-hours."]}}